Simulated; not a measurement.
{"material": "amorphous Sb₅S₄₈Te₄₇", "nominal_atomic_percent": {"S": 48.0, "Sb": 5.0, "Te": 47.0}, "how_its_cells_were_made": "A learned potential (a NEP) cooled 6 melts of about 99 atoms (starting temperature 1200 K) at 0.7 K/ps, under 0.3 GPa, and another, PET-MAD, annealed them. VASP, in r²SCAN+rVV10 without spin, then relaxed each glass's atoms and volume at 0 K. The melts were cooled under a load, which was chosen to bring six trial glasses near their measured densities. So fast a quench leaves more disorder than a real glass has, and the composition may really crystallise or unmix.", "cell": "Number 4 of 6. One cell's values scatter about the glass's.", "atoms_in_the_cell": {"S": 48, "Sb": 6, "Te": 47}, "structure": {"method": "A learned potential's quench, last relaxed in r²SCAN+rVV10 by our DFT code.", "cubic_cell_side_angstrom": 14.562, "positions_angstrom": {"S": [[1.78, 13.72, 10.71], [8.69, 10.87, 6.74], [1.26, 1.39, 13.12], [4.82, 0.6, 10.74], [3.49, 6.91, 4.9], [11.21, 7.03, 0.13], [8.22, 1.98, 11.69], [11.31, 8.45, 5.45], [1.93, 7.8, 1.83], [11.79, 9.71, 10.78], [2.73, 0.87, 5.6], [5.39, 13.74, 6.41], [3.55, 10.42, 4.19], [4.62, 3.9, 10.57], [4.82, 3.09, 1.17], [1.23, 1.92, 2.56], [10.97, 10.59, 9.12], [6.57, 6.08, 2.38], [10.57, 14.27, 12.59], [8.38, 11.17, 12.84], [1.67, 12.26, 12.13], [10.12, 5.33, 3.31], [0.99, 0.03, 1.71], [5.45, 10.77, 8.34], [10.82, 12.63, 9.34], [1.67, 4.85, 11.87], [12.03, 0.51, 3.34], [4.29, 7.48, 12.38], [7.39, 12.92, 9.99], [0.69, 13.23, 3.23], [1.88, 11.17, 0.76], [12.42, 12.06, 5.15], [13.26, 9.71, 2.47], [0.91, 9.75, 9.73], [9.18, 7.44, 10.66], [8.57, 3.05, 6.83], [5.52, 11.26, 1.17], [13.95, 9.82, 13.29], [1.2, 12.47, 7.15], [8.32, 7.76, 8.86], [6.64, 8.38, 6.0], [7.11, 10.3, 5.54], [10.94, 5.06, 8.71], [9.96, 0.96, 9.24], [11.76, 6.92, 8.7], [4.38, 3.68, 4.35], [11.45, 12.53, 13.28], [4.55, 1.05, 6.54]], "Sb": [[13.65, 14.22, 4.95], [1.83, 8.57, 4.08], [7.82, 10.55, 9.12], [13.94, 11.18, 11.17], [3.09, 5.41, 3.0], [3.69, 1.63, 3.23]], "Te": [[13.57, 0.68, 12.55], [1.83, 3.72, 6.87], [13.76, 5.68, 1.48], [12.08, 3.45, 0.87], [1.14, 3.73, 13.89], [13.74, 2.92, 6.93], [0.19, 10.17, 7.51], [9.81, 9.4, 13.88], [1.22, 6.06, 8.33], [4.27, 14.03, 14.23], [8.47, 5.18, 11.38], [6.28, 2.17, 9.99], [2.93, 12.92, 8.75], [3.37, 9.45, 14.01], [7.59, 5.64, 13.91], [12.25, 3.76, 12.61], [7.01, 13.89, 0.28], [6.71, 9.57, 12.11], [10.08, 0.74, 0.28], [14.27, 4.8, 10.35], [13.11, 13.54, 0.24], [10.59, 1.78, 7.01], [8.98, 14.02, 4.12], [5.26, 6.05, 9.63], [4.44, 2.14, 13.55], [11.83, 7.79, 3.19], [6.32, 13.47, 4.14], [8.69, 9.53, 1.83], [8.86, 5.52, 7.29], [4.3, 11.06, 11.84], [13.12, 7.19, 6.69], [13.14, 13.27, 8.4], [1.11, 8.21, 12.88], [13.73, 1.31, 9.24], [5.9, 5.12, 7.14], [4.71, 8.65, 7.6], [4.75, 5.72, 13.94], [3.53, 11.93, 2.29], [8.73, 2.02, 3.06], [11.24, 2.88, 3.93], [6.12, 8.52, 1.87], [7.96, 14.42, 8.28], [7.46, 1.93, 14.04], [8.14, 6.28, 4.21], [0.34, 4.86, 3.93], [12.38, 6.58, 12.7], [11.75, 11.52, 2.89]]}}, "density": {"method": "The volume that VASP's r²SCAN+rVV10 gave after the learned potential's quench.", "known_error": "It was about 4% under the measured density in 32 chalcogenide glasses and films.", "g_per_cm3": 4.45}, "thermal_conductivity": {"method": "Calculated by the harmonic theory of Allen and Feldman, in r²SCAN+rVV10 without spin, by our plane-wave PAW DFT code. That relaxed the cell's atoms again at its volume, to 0.003 eV/Å, and found its force constants by perturbation theory, at 300 eV and Γ. They were interpolated to 4×4×4 wavevectors. The long-ranged forces of the Born charges are left out in this cell, where the filled and empty levels at that k-point, which may be a defect's, lie within 0.5 eV, and the levels there are smeared by 0.05 eV. A mode's diffusivity sums its couplings to the others by the heat flux, and we gave that sum's delta function a Gaussian's standard deviation of 0.37 meV, which is four spacings of the lower half of the modes. The modes have Bose–Einstein statistics, and the structure is frozen at every temperature. Anharmonicity, the long free paths of sound waves, any electrons' heat and a film's interfaces are left out.", "known_error": "It usually reads low, and it failed its check on changes. For about 35 chalcogenide glasses and films at room temperature, it gave a median of about 0.75 of the measured value, and 0.6 to 1.15 for eight in ten. Most bulk selenides read about 0.7, as did Ge₂Sb₂Te₅, the best-measured film, while one laboratory's films and two Te-rich glasses mostly read high. It followed the changes among bulk Ge–Ga–Se glasses, but among like tellurides it did worse than assuming none. Other temperatures are unchecked, and many such glasses soften or crystallise below 600 K.", "cautions": ["Some of these results are doubtful; see the notes after them."], "at_300_k_w_per_m_k": 0.153, "along_x_y_and_z_at_300_k_w_per_m_k": [0.136, 0.182, 0.141], "by_temperature_w_per_m_k": {"100 K": 0.141, "150 K": 0.148, "200 K": 0.151, "250 K": 0.152, "300 K": 0.153, "400 K": 0.154, "500 K": 0.154, "600 K": 0.154}, "notes_on_the_results": {"cautions": ["In this cell, some interpolated modes away from Γ are imaginary, and are left out."]}}, "run_times": ["r²SCAN+rVV10 relaxation, perturbation theory and Allen–Feldman sums in our DFT code (101 atoms): 846 s on 16 vCPUs (AMD EPYC)."]}